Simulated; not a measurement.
{"formula": "Ba5Ho8Mn4O21", "space_group": "I4/m", "property": "band gap", "method": {"name": "HSE06, without phonons or spin–orbit coupling", "program": "our DFT code", "known_error": "In our tests on eight chalcogenides of divalent manganese, HSE06 missed the measured gap by 0.3 eV on average, and was about 1 eV too narrow in the one oxide."}, "notes": ["Whether the gap is direct is judged in the zone of the magnetic cell, which is twice as large as the crystal's primitive cell and folds its bands.", "Real 4f levels can lie within the gap, and absorb light below it.", "Excitations within a partly filled d shell can absorb light far below this gap.", "The remaining notes are on the crystal's structure and ground state.", "Ho is calculated as trivalent, with its 4f electrons held in the core, so their moment and levels are left out. Its PAW file is pslibrary's, regenerated with an added f projector that was set by agreement with VASP.", "r²SCAN+U can choose the wrong magnetic order, or give one to a crystal that really has none."], "caution": "The crystal's structure or ground state is in some doubt; see the notes after the results.", "structure": {"cell": {"a": 13.805, "c": 5.724}, "sites": [["Ba", "2a", 0, 0, 0], ["Ba", "8h", 0.1396, 0.4649, 0], ["Ho", "8h", 0.1699, 0.7521, 0], ["Ho", "8h", 0.3583, 0.5887, 0], ["Mn", "8h", 0.04, 0.2485, 0], ["O", "2b", 0, 0, 0.5], ["O", "8h", 0.0395, 0.6278, 0], ["O", "16i", 0.0489, 0.8227, 0.252], ["O", "16i", 0.1493, 0.2568, 0.2513]], "relaxed_in": "r²SCAN+U (U = 1.7 eV on Mn)", "starting_structure": "a measured one from the Crystallography Open Database"}, "values": {"band_gap_eV": 3.34, "gap_type": "direct", "least_direct_gap_eV": 3.34, "sizes_of_the_largest_moments_within_atomic_spheres_μB": {"Mn": 3.97}}, "ground_state": {"method": "r²SCAN+U", "program": "our DFT code", "energy_above_hull_meV_per_atom": 0, "band_gap_eV": 2.41, "magnetic_order_without_4f_moments": "antiferromagnetic"}, "notes_on_the_results": {"notes": ["The remaining notes are on the crystal's structure and ground state.", "In rougher runs, whose k-points may differ, another magnetic order lies only 2.2 meV per Mn above the one that is given, and has a gap in r²SCAN+U that is about 0.3 eV narrower."]}, "run_times": {"this_property": ["Our DFT code, HSE06 single point with band energies (76 atoms, 6 k-points, bands at 3 k-points, spin-polarised): 47 min on 32 vCPUs (Intel Xeon)."]}}